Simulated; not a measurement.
{"formula": "TlMnCl3", "space_group": "Pnma", "property": "infrared spectrum", "method": {"name": "r²SCAN+U (U = 1.7 eV on Mn), from the harmonic vibrations at Γ and the Born charges, with those charges from Berry phases, and with the electronic permittivity in HSE06", "program": "dft", "known_error": "In our tests of r²SCAN on 200 measured infrared and Raman lines of 41 crystals, half of the frequencies were within 1.6% and nine in ten within 7%, soft ones worst, but no intensity was compared with a measurement; none of those tests was on a magnet."}, "notes": ["By symmetry, the optical modes are 7Ag + 5B1g + 7B2g + 5B3g, seen in Raman spectra alone; 9B1u + 7B2u + 9B3u, seen in infrared spectra alone; and 8Au, seen in neither.", "Only a few kinds of bond are examined in naming a mode's motion, so it may also stretch others.", "The lines are at their harmonic, transverse frequencies. Stability away from Γ wasn't calculated. Intensities are areas, averaged over directions and for a mole of the formula as it's written. A relative one has the largest as 100, and is null where symmetry forbids the line. Brackets give the direction of the field that is absorbed. Only the main shares of the kinetic energy are given.", "The values leave out spin–orbit coupling.", "The remaining notes are on the crystal's structure and ground state.", "In our tests on five chlorides and bromides, the gap in r²SCAN with a U was up to 1.5 eV too narrow.", "With spin–orbit coupling a gap in r²SCAN+U is usually too narrow, so it needn't be nearer the real one than the gap without.", "r²SCAN+U can choose the wrong magnetic order, or give one to a crystal that really has none."], "caution": "Some of these results are doubtful; see the notes after them.", "values": {"infrared_active_lines": 25, "strongest_line_cm-1": 103, "its_intensity_km_per_mol": 128, "total_intensity_km_per_mol": 995, "highest_polar_longitudinal_frequency_cm-1": 278, "lines": [{"frequency_cm-1": 24, "symmetry": "Ag", "relative_intensity": null, "raman_active": true, "kinetic_energy": "Tl 96%"}, {"frequency_cm-1": 27, "symmetry": "B2g", "relative_intensity": null, "raman_active": true, "kinetic_energy": "Tl 89%"}, {"frequency_cm-1": 28, "symmetry": "Au", "relative_intensity": null, "raman_active": false, "kinetic_energy": "Tl 97%"}, {"frequency_cm-1": 31, "symmetry": "B1u (∥ c)", "relative_intensity": 2, "raman_active": false, "kinetic_energy": "Tl 93%"}, {"frequency_cm-1": 32, "symmetry": "B3u (∥ a)", "relative_intensity": 4, "raman_active": false, "kinetic_energy": "Tl 89%"}, {"frequency_cm-1": 34, "symmetry": "B2g", "relative_intensity": null, "raman_active": true, "kinetic_energy": "Tl 95%"}, {"frequency_cm-1": 34, "symmetry": "Ag", "relative_intensity": null, "raman_active": true, "kinetic_energy": "Tl 85%"}, {"frequency_cm-1": 35, "symmetry": "B3g", "relative_intensity": null, "raman_active": true, "kinetic_energy": "Tl 100%"}, {"frequency_cm-1": 35, "symmetry": "B1g", "relative_intensity": null, "raman_active": true, "kinetic_energy": "Cl 55%, Tl 45%"}, {"frequency_cm-1": 45, "symmetry": "B2u (∥ b)", "relative_intensity": 32, "raman_active": false, "kinetic_energy": "Tl 43%, Cl 40%, Mn 17%"}, {"frequency_cm-1": 45, "symmetry": "B2g", "relative_intensity": null, "raman_active": true, "kinetic_energy": "Cl 84%, Tl 16%"}, {"frequency_cm-1": 46, "symmetry": "B3u (∥ a)", "relative_intensity": 25, "raman_active": false, "kinetic_energy": "Tl 51%, Cl 32%, Mn 17%"}, {"frequency_cm-1": 46, "symmetry": "B1u (∥ c)", "relative_intensity": 27, "raman_active": false, "kinetic_energy": "Tl 47%, Cl 34%, Mn 19%"}, {"frequency_cm-1": 47, "symmetry": "Ag", "relative_intensity": null, "raman_active": true, "kinetic_energy": "Cl 86%"}, {"frequency_cm-1": 60, "symmetry": "B1g", "relative_intensity": null, "raman_active": true, "kinetic_energy": "Tl 52%, Cl 48%"}, {"frequency_cm-1": 64, "symmetry": "Au", "relative_intensity": null, "raman_active": false, "kinetic_energy": "Cl 53%, Mn 46%"}, {"frequency_cm-1": 66, "symmetry": "B2u (∥ b)", "relative_intensity": 0, "raman_active": false, "kinetic_energy": "Mn 50%, Cl 49%"}, {"frequency_cm-1": 72, "symmetry": "Ag", "relative_intensity": null, "raman_active": true, "kinetic_energy": "Cl 96%"}, {"frequency_cm-1": 88, "symmetry": "Au", "relative_intensity": null, "raman_active": false, "kinetic_energy": "Mn 84%, Cl 16%"}, {"frequency_cm-1": 90, "symmetry": "B1u (∥ c)", "relative_intensity": 2, "raman_active": false, "kinetic_energy": "Cl 96%"}, {"frequency_cm-1": 97, "symmetry": "B3u (∥ a)", "relative_intensity": 0, "raman_active": false, "kinetic_energy": "Cl 96%"}, {"frequency_cm-1": 98, "symmetry": "Au", "relative_intensity": null, "raman_active": false, "kinetic_energy": "Cl 90%"}, {"frequency_cm-1": 99, "symmetry": "B1u (∥ c)", "relative_intensity": 25, "raman_active": false, "kinetic_energy": "Cl 86%"}, {"frequency_cm-1": 99, "symmetry": "Ag", "relative_intensity": null, "raman_active": true, "kinetic_energy": "Cl 100%"}, {"frequency_cm-1": 102, "symmetry": "B3u (∥ a)", "relative_intensity": 77, "raman_active": false, "kinetic_energy": "Cl 61%, Mn 39%"}, {"frequency_cm-1": 103, "symmetry": "B2u (∥ b)", "relative_intensity": 100, "raman_active": false, "kinetic_energy": "Mn 54%, Cl 46%"}, {"frequency_cm-1": 109, "symmetry": "B2g", "relative_intensity": null, "raman_active": true, "kinetic_energy": "Cl 99%"}, {"frequency_cm-1": 109, "symmetry": "B1u (∥ c)", "relative_intensity": 92, "raman_active": false, "kinetic_energy": "Cl 66%, Mn 34%"}, {"frequency_cm-1": 109, "symmetry": "B3g", "relative_intensity": null, "raman_active": true, "kinetic_energy": "Cl 100%"}, {"frequency_cm-1": 113, "symmetry": "B2u (∥ b)", "relative_intensity": 29, "raman_active": false, "kinetic_energy": "Cl 64%, Mn 35%"}, {"frequency_cm-1": 113, "symmetry": "B3u (∥ a)", "relative_intensity": 44, "raman_active": false, "kinetic_energy": "Cl 85%"}, {"frequency_cm-1": 113, "symmetry": "Au", "relative_intensity": null, "raman_active": false, "kinetic_energy": "Cl 68%, Mn 32%"}, {"frequency_cm-1": 113, "symmetry": "B1g", "relative_intensity": null, "raman_active": true, "kinetic_energy": "Cl 99%"}, {"frequency_cm-1": 124, "symmetry": "B1u (∥ c)", "relative_intensity": 9, "raman_active": false, "kinetic_energy": "Cl 95%"}, {"frequency_cm-1": 125, "symmetry": "B3u (∥ a)", "relative_intensity": 0, "raman_active": false, "kinetic_energy": "Cl 81%, Mn 18%"}, {"frequency_cm-1": 134, "symmetry": "B2g", "relative_intensity": null, "raman_active": true, "kinetic_energy": "Cl 100%"}, {"frequency_cm-1": 139, "symmetry": "Ag", "relative_intensity": null, "raman_active": true, "kinetic_energy": "Cl 100%"}, {"frequency_cm-1": 140, "symmetry": "B3g", "relative_intensity": null, "raman_active": true, "kinetic_energy": "Cl 100%"}, {"frequency_cm-1": 157, "symmetry": "B2g", "relative_intensity": null, "raman_active": true, "kinetic_energy": "Cl 100%"}, {"frequency_cm-1": 160, "symmetry": "B3g", "relative_intensity": null, "raman_active": true, "kinetic_energy": "Cl 100%", "motion": "stretches Mn–Cl"}, {"frequency_cm-1": 161, "symmetry": "B1g", "relative_intensity": null, "raman_active": true, "kinetic_energy": "Cl 100%", "motion": "stretches Mn–Cl"}, {"frequency_cm-1": 163, "symmetry": "Ag", "relative_intensity": null, "raman_active": true, "kinetic_energy": "Cl 100%", "motion": "stretches Mn–Cl"}, {"frequency_cm-1": 179, "symmetry": "B1u (∥ c)", "relative_intensity": 0, "raman_active": false, "kinetic_energy": "Mn 97%", "motion": "stretches Mn–Cl"}, {"frequency_cm-1": 180, "symmetry": "B3u (∥ a)", "relative_intensity": 2, "raman_active": false, "kinetic_energy": "Mn 95%", "motion": "stretches Mn–Cl"}, {"frequency_cm-1": 180, "symmetry": "B1u (∥ c)", "relative_intensity": 8, "raman_active": false, "kinetic_energy": "Mn 97%", "motion": "stretches Mn–Cl"}, {"frequency_cm-1": 182, "symmetry": "Au", "relative_intensity": null, "raman_active": false, "kinetic_energy": "Mn 97%", "motion": "stretches Mn–Cl"}, {"frequency_cm-1": 183, "symmetry": "B2u (∥ b)", "relative_intensity": 5, "raman_active": false, "kinetic_energy": "Mn 97%", "motion": "stretches Mn–Cl"}, {"frequency_cm-1": 194, "symmetry": "B3u (∥ a)", "relative_intensity": 2, "raman_active": false, "kinetic_energy": "Mn 80%, Cl 20%", "motion": "stretches Mn–Cl"}, {"frequency_cm-1": 227, "symmetry": "Au", "relative_intensity": null, "raman_active": false, "kinetic_energy": "Cl 84%, Mn 16%", "motion": "stretches Mn–Cl"}, {"frequency_cm-1": 232, "symmetry": "B2u (∥ b)", "relative_intensity": 32, "raman_active": false, "kinetic_energy": "Cl 84%, Mn 16%", "motion": "stretches Mn–Cl"}, {"frequency_cm-1": 236, "symmetry": "Au", "relative_intensity": null, "raman_active": false, "kinetic_energy": "Cl 84%, Mn 16%", "motion": "stretches Mn–Cl"}, {"frequency_cm-1": 236, "symmetry": "B2u (∥ b)", "relative_intensity": 63, "raman_active": false, "kinetic_energy": "Cl 85%", "motion": "stretches Mn–Cl"}, {"frequency_cm-1": 236, "symmetry": "B3u (∥ a)", "relative_intensity": 100, "raman_active": false, "kinetic_energy": "Cl 84%, Mn 16%", "motion": "stretches Mn–Cl"}, {"frequency_cm-1": 239, "symmetry": "B1u (∥ c)", "relative_intensity": 94, "raman_active": false, "kinetic_energy": "Cl 85%, Mn 15%", "motion": "stretches Mn–Cl"}, {"frequency_cm-1": 239, "symmetry": "B1g", "relative_intensity": null, "raman_active": true, "kinetic_energy": "Cl 99%", "motion": "stretches Mn–Cl"}, {"frequency_cm-1": 270, "symmetry": "B2g", "relative_intensity": null, "raman_active": true, "kinetic_energy": "Cl 100%", "motion": "stretches Mn–Cl"}, {"frequency_cm-1": 289, "symmetry": "B3g", "relative_intensity": null, "raman_active": true, "kinetic_energy": "Cl 100%", "motion": "stretches Mn–Cl"}]}, "structure": {"cell": {"a": 7.092, "b": 10.077, "c": 7.074}, "sites": [["Tl", "4c", 0.0303, 0.25, 0.5052], ["Mn", "4a", 0, 0, 0], ["Cl", "4c", 0.4976, 0.25, 0.4552], ["Cl", "8d", 0.2189, 0.5226, 0.2812]], "relaxed_in": "r²SCAN+U (U = 1.7 eV on Mn)", "starting_structure": "a calculated one from the Materials Project"}, "ground_state": {"method": "r²SCAN+U", "program": "dft", "energy_above_hull_meV_per_atom": 9, "magnetic_order": "antiferromagnetic"}, "notes_on_the_results": {"notes": ["Those differ slightly, which adds to the error of any difference between the runs, and can by itself fail a check.", "The field's k-mesh was a little too coarse. So HSE06's response is corrected by half of the change that PBEsol+U shows from that mesh to a converged one, since HSE06's electronic permittivity changed by about that share in our tests. Uncorrected, the mean electronic permittivity is 3.63. In our tests HSE06's electronic permittivity was 5% below the measured one in MnO, and 7 to 25% below PBEsol+U's in four oxides.", "The second strongest line, at 236 cm⁻¹, is 100% as strong as the strongest, so a small error could make them change places.", "The Born charges, as means over directions and each element's atoms, are 1.85 for Tl, 2.60 for Mn and −1.48 for Cl. A line's dipole needn't follow from the mean Born charges, since their principal values run from −2.05 to −1.13 for Cl.", "The remaining notes are on the crystal's structure and ground state.", "The crystal lies 9 meV per atom above another structure of this formula, one from the Materials Project in space group Pnma too but with its atoms arranged differently."]}, "run_times": {"this_property": ["r²SCAN+U finite-difference Γ-point phonons with their ground state (20 atoms, 24 k-points, spin-polarised): 10 min on 16 vCPUs (Intel Xeon).", "r²SCAN+U single point with Berry-phase polarisation, 18 runs (20 atoms, 48 k-points, spin-polarised): 14 to 95 s each on 16 vCPUs, summing to 15 min.", "HSE06 single point (20 atoms, 4 k-points, spin-polarised): 54 s on 16 vCPUs (Intel Xeon).", "HSE06 DFPT permittivity and Born charges with their ground state (20 atoms, 4 k-points, spin-polarised): 10 min on 32 vCPUs (Intel Xeon).", "PBEsol+U single point (20 atoms, 24 k-points, spin-polarised): 24 s on 4 vCPUs (Intel Xeon).", "PBEsol+U single point (20 atoms, 72 k-points, spin-polarised): 24 s on 16 vCPUs (Intel Xeon).", "PBEsol+U single point with band energies, 6 runs (20 atoms, 72 k-points, spin-polarised): from 25 s (bands at 55 k-points) to 41 s (bands at 60 k-points) on 16 vCPUs (Intel Xeon), summing to 3.4 min.", "PBEsol+U DFPT permittivity and Born charges with their ground state (20 atoms, 4 k-points, spin-polarised): 77 s on 16 vCPUs (Intel Xeon).", "PBEsol+U DFPT permittivity and Born charges with their ground state (20 atoms, 24 k-points, further k-points of its own for the field's response, spin-polarised): 96 s on 16 vCPUs (Intel Xeon).", "Together these used 14 vCPU-hours."]}}